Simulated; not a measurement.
{"formula": "AgPd2F6", "space_group": "C2/m", "property": "band gap and magnetic moments under pressure", "method": {"name": "r²SCAN, from cells of slightly less and more volume with the shape and atoms relaxed, at 0 K", "program": "dft", "known_error": "In our tests of r²SCAN on nine mostly stiff crystals without moments, the gap's dE/d ln V was on average 1.0 eV from the measured one and its dE/dP 7 meV per GPa, though a soft crystal's error per GPa can be many times that, and those tests say nothing of a magnet's slopes."}, "notes": ["The remaining notes are on the crystal's structure and ground state.", "r²SCAN can choose the wrong magnetic order, or give one to a crystal that really has none."], "caution": "Some of these results are doubtful; see the notes after them.", "structure": {"cell": {"a": 6.607, "b": 10.882, "c": 4.787, "beta": 118.41}, "sites": [["Ag", "2a", 0, 0, 0], ["Pd", "4f", 0.25, 0.25, 0.5], ["F", "4h", 0, 0.1476, 0.5], ["F", "8j", 0.2367, 0.3644, 0.8054]], "relaxed_in": "r²SCAN", "starting_structure": "a calculated one from the Alexandria database"}, "values": {"gap_slope_with_pressure_meV_per_GPa": -37.2, "gap_slope_with_log_volume_eV": 0.57, "least_direct_gap_slope_with_log_volume_eV": 0.64, "log_moment_slope_with_log_volume": 0.17, "hydrostatic_bulk_modulus_GPa": 15.4}, "ground_state": {"method": "r²SCAN", "program": "dft", "energy_above_hull_meV_per_atom": 104, "band_gap_eV": 0.12, "magnetic_order": "ferromagnetic", "kind_of_order_is_decided_in_this_method": false}, "notes_on_the_results": {"notes": ["With 1% less and more volume (steps of 0.01 in ln V), and the shape and atoms relaxed, in the same magnetic order, the pressure changes by +0.16 and −0.15 GPa, which is a bulk modulus of 15.4 GPa. Each 1% of volume changes a by 0.34%, b by 0.16% and c by 0.57%, and the angles too.", "The r²SCAN gap changes by −6 meV when squeezed and by +5 meV when stretched, so dE/d ln V is 0.57 eV and dE/dP is −37.2 meV per GPa.", "The least direct gap changes by −7 meV when squeezed and by +6 meV when stretched, so its dE/d ln V is 0.64 eV and its dE/dP is −41.6 meV per GPa.", "The integral of the spin density's size, which is 0.13 μB per atom, changes by −0.17% when squeezed and by +0.16% when stretched, so d ln m/d ln V is 0.17. The net moment doesn't change.", "A slope of under 1 eV in the volume is within the method's error, so even its sign is unsure.", "The remaining notes are on the crystal's structure and ground state.", "Another structure of this formula, one from Alexandria in space group P4_2/mnm, lies 62 meV per atom below the crystal.", "The magnetic order is undecided, since the lowest states are too close to rank with confidence.", "The gap depends on the order: in r²SCAN and on the same k-points, another state, with opposed spins and no net moment, has a gap that is 0.13 eV wider.", "Without a U, the gap in r²SCAN of a compound with moments on an open d shell can be several times too narrow."]}, "run_times": {"this_property": ["r²SCAN relaxation in a fixed cell, 9 runs (9 atoms, 240 k-points, spin-polarised): from 10 s (2 steps) to 43 s (4 steps) on 16 vCPUs, summing to 4.0 min.", "r²SCAN single point with band energies, 3 runs (9 atoms, 240 k-points, spin-polarised): from 12 s (bands at 222 k-points) to 33 s (bands at 252 k-points) on 16 vCPUs, summing to 72 s.", "Together these used 84 vCPU-minutes."]}}